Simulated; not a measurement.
{"material": "amorphous SiO₂/largely crystalline HfO₂ with an oxide layer of 50% Ga and 50% Zr", "family": "dipole layers between amorphous silica and largely crystalline hafnia", "design": {"dopant": "Zr", "codopant": "Ga", "share": 50}, "added_cations_1e14_per_cm2": {"Ga": 3.63, "Zr": 3.63}, "method": "Learned potentials made this structure. NEP89 quenched the two films, and PET-MAD relaxed them, and then, with every mass set to 25 u, melted the middle of the stack at 5000 K, held it at 3200 K for 4.5 ps, cooled it to 1400 K in 9 ps and then to 100 K, and relaxed it. r²SCAN at 500 eV (PAW, Γ point, dipole correction) then relaxed it for up to 12 steps, towards 0.12 eV/Å. Atoms tagged 0 stayed where the potentials put them, and those tagged 2 moved as one body. The undoped stacks' and crystalline oxides' values were calculated beforehand in the DFT code, with the same PAW files. A threshold shift is the vacuum step of a blank, which is the same stack with a layer of HfO₂, less this stack's.", "check_against_measurements": "This method missed its check: for six elements, differences between mean shifts were 0.32 V off, where 0.25 was allowed and predicting no change gives 0.44. That supports a large change's direction, and not its size. The other quantities are unchecked. No measured shift was compared for Ga. No measured shift was compared for Zr.", "limits": "There is no silicon channel, gate metal or fixed charge, and the layer was put at the interface by hand. The potentials have no explicit long-range electrostatics. PET-MAD's energies favour large dipoles more than r²SCAN's do, so it probably exaggerates differences between layers. The slab's free faces can set its gap. The melt's height is fixed by an assumed volume for each oxide, which the added thickness mostly repeats.", "note": "This is one small glass. Its step scatters from glass to glass by 0.6 to 1.2 V, depending on the layer, so only the mean of many is a prediction. A state's shares are as the DFT code divides it among the atoms, and another division would give other shares.", "zero_of_the_shifts": "The blank only adds HfO₂ to HfO₂, which should shift nothing, yet its vacuum step lies 0.26 ± 0.05 V from that of the stack with no layer, for an unknown cause. So the zero of these shifts is unsure by about that much, and those from the blank were mostly more negative than the measured ones.", "threshold_shift_of_all_cells_V": {"mean": 0.006, "standard_error": 0.062, "cells": 125, "mean_from_the_stack_with_no_layer": 0.278}, "r2SCAN": {"vacuum_step_hafnia_less_silica_eV": -1.197, "slab_gap_eV": 4.346, "highest_filled_state_shares": {"O": 0.95, "Si": 0.0, "Hf": 0.03, "Ga": 0.0, "Zr": 0.01}, "lowest_empty_state_shares": {"O": 0.46, "Si": 0.01, "Hf": 0.33, "Ga": 0.11, "Zr": 0.09}, "threshold_shift_V": 0.401, "largest_force_left_eV_per_angstrom": 0.1, "dopants": {"Ga": {"effective_coordination_number": 4.09, "oxygen_bond_angstrom": 1.88, "share_of_its_oxygens_on_Si": 0.31, "share_of_its_oxygens_on_Hf": 0.75}, "Zr": {"effective_coordination_number": 4.81, "oxygen_bond_angstrom": 2.043, "share_of_its_oxygens_on_Si": 0.35, "share_of_its_oxygens_on_Hf": 0.7}}, "Si_O_Si_bridges": 42, "oxygens_on_one_Si": 12, "O_O_bonds": 0}, "structure_from_the_learned_potentials": {"cell_angstrom": [10.5, 10.5, 29.0], "elements": "O Si O O Si O O O Si O O O Si Si O O Si O O Si Si Si O O O O O O O Si Si O O Si O Si Si O Si O O O O O O O Si O O Si O Si O Si O Si O O O Si O O O Si O O Si Si O O O O O O Hf O O Hf O Hf O Hf O O Hf O O O O O O Hf O O Hf Hf O O Hf O Hf O O O O O O Hf Hf Hf O Hf O Hf Hf O Hf O O O O Hf O O O Hf Hf O O Hf O O O Hf O O Hf O O O Hf O O O O O Ga O Zr O O O O O Ga O O Ga O Zr Ga Zr O O Zr O", "tags": "1110100111100111100000000110110111001101000010001111101001101001000010112221222212112121221121211111221121111122211211221122122112221211122212211111111111111111111111", "positions_angstrom": [[8.098, 8.541, 13.863], [10.404, 10.27, 11.391], [6.024, 6.218, 9.189], [5.727, 4.44, 7.504], [1.264, 7.625, 11.953], [9.86, 3.636, 6.104], [4.069, 10.345, 7.843], [7.269, 8.027, 10.666], [1.769, 3.391, 13.487], [6.908, 3.924, 9.905], [1.001, 9.234, 12.013], [3.89, 1.062, 5.5], [5.192, 7.603, 6.288], [6.152, 1.466, 11.054], [0.9, 4.962, 10.3], [3.259, 5.709, 9.226], [1.696, 6.098, 9.442], [2.062, 2.992, 5.853], [9.553, 6.292, 6.262], [6.739, 4.906, 8.662], [4.602, 10.347, 6.298], [10.162, 10.208, 6.73], [0.714, 2.523, 8.04], [4.682, 3.587, 5.416], [3.867, 2.398, 7.759], [6.337, 0.103, 11.868], [2.505, 2.984, 12.098], [0.279, 1.008, 5.933], [9.066, 2.52, 9.372], [8.36, 8.58, 9.596], [3.622, 2.554, 6.139], [4.246, 8.618, 15.419], [3.354, 0.509, 12.506], [5.92, 7.618, 11.54], [6.201, 0.14, 6.465], [4.479, 6.776, 9.132], [5.082, 7.4, 16.019], [0.409, 1.051, 10.507], [4.22, 1.172, 8.785], [3.181, 1.333, 10.02], [7.399, 4.626, 5.528], [4.439, 8.884, 5.59], [8.222, 4.952, 7.975], [5.248, 6.187, 5.494], [5.718, 1.236, 9.479], [1.017, 6.368, 7.97], [5.783, 4.693, 5.912], [9.318, 7.638, 8.598], [10.396, 6.698, 12.017], [10.499, 5.106, 11.664], [2.278, 7.152, 13.13], [3.45, 1.795, 11.571], [9.692, 0.311, 12.76], [8.778, 4.847, 6.429], [4.618, 7.643, 10.503], [7.301, 9.563, 6.968], [8.658, 9.953, 6.189], [0.613, 4.424, 12.993], [5.326, 8.513, 12.775], [10.303, 7.266, 7.354], [4.971, 2.384, 11.678], [10.142, 0.188, 8.284], [4.367, 7.405, 7.659], [8.246, 3.287, 10.53], [7.586, 9.566, 8.57], [0.325, 8.695, 6.7], [10.347, 1.604, 9.052], [0.586, 2.57, 6.425], [9.084, 4.387, 11.35], [6.732, 8.081, 6.565], [9.335, 9.428, 10.558], [1.747, 7.415, 10.4], [8.662, 9.389, 21.569], [5.162, 6.666, 21.769], [1.663, 8.14, 23.154], [3.501, 7.886, 19.7], [3.404, 1.744, 23.578], [10.409, 0.304, 22.048], [5.155, 4.136, 21.572], [10.409, 5.552, 22.055], [8.702, 5.922, 14.93], [5.164, 8.139, 23.159], [2.529, 9.731, 17.606], [5.969, 0.25, 14.673], [6.91, 0.302, 22.056], [5.343, 0.114, 17.824], [6.908, 1.742, 23.583], [6.759, 2.806, 16.504], [10.412, 9.435, 23.522], [1.66, 6.665, 21.766], [2.251, 10.008, 14.662], [8.473, 4.073, 19.545], [1.659, 1.416, 21.762], [8.506, 0.725, 15.037], [8.656, 2.888, 23.159], [1.799, 9.201, 19.457], [3.483, 10.497, 19.853], [0.062, 8.674, 15.234], [8.263, 4.181, 15.981], [2.167, 6.997, 16.246], [1.656, 2.888, 23.156], [6.915, 9.435, 23.532], [4.42, 6.03, 15.332], [8.784, 4.975, 17.731], [3.412, 6.996, 23.578], [4.058, 2.147, 16.282], [10.211, 2.903, 19.413], [5.303, 4.008, 19.474], [0.361, 0.326, 14.589], [3.084, 6.437, 18.294], [10.408, 1.741, 23.579], [3.41, 5.553, 22.053], [8.661, 6.666, 21.768], [3.5, 1.163, 17.915], [1.735, 3.622, 19.45], [8.659, 1.419, 21.766], [8.662, 9.366, 18.675], [3.716, 2.678, 19.32], [3.414, 9.438, 23.53], [10.413, 6.993, 23.583], [6.889, 2.854, 19.369], [6.966, 0.722, 16.47], [5.167, 9.386, 21.573], [5.16, 1.415, 21.769], [6.967, 9.1, 19.609], [8.663, 8.139, 23.156], [6.909, 5.551, 22.057], [10.196, 5.421, 19.991], [7.749, 9.295, 16.806], [3.409, 0.302, 22.052], [6.9, 4.184, 23.533], [1.666, 9.387, 21.569], [9.361, 7.625, 17.753], [5.156, 2.89, 23.158], [4.712, 4.744, 17.624], [10.453, 10.079, 19.544], [5.049, 9.115, 19.222], [8.65, 4.138, 21.575], [6.914, 6.992, 23.584], [1.656, 4.137, 21.572], [8.774, 7.906, 15.672], [10.402, 4.184, 23.529], [3.405, 4.187, 23.53], [3.368, 5.195, 19.896], [7.604, 2.137, 11.462], [6.614, 7.202, 15.564], [1.858, 8.838, 16.044], [2.771, 4.287, 14.479], [4.892, 3.887, 15.826], [1.49, 4.984, 18.026], [6.853, 5.354, 19.964], [0.366, 0.295, 16.546], [6.546, 4.448, 14.698], [4.874, 7.525, 17.654], [2.667, 6.177, 14.63], [8.4, 0.832, 18.072], [1.15, 2.097, 14.19], [6.961, 6.132, 14.009], [9.744, 2.961, 16.137], [4.312, 9.86, 13.804], [10.412, 6.19, 18.348], [10.19, 1.75, 17.635], [1.308, 7.43, 18.72], [1.667, 2.003, 18.165], [7.674, 10.35, 13.397], [6.37, 6.254, 12.322]]}, "structure_after_r2SCAN": {"cell_angstrom": [10.5, 10.5, 29.0], "elements": "O Si O O Si O O O Si O O O Si Si O O Si O O Si Si Si O O O O O O O Si Si O O Si O Si Si O Si O O O O O O O Si O O Si O Si O Si O Si O O O Si O O O Si O O Si Si O O O O O O Hf O O Hf O Hf O Hf O O Hf O O O O O O Hf O O Hf Hf O O Hf O Hf O O O O O O Hf Hf Hf O Hf O Hf Hf O Hf O O O O Hf O O O Hf Hf O O Hf O O O Hf O O Hf O O O Hf O O O O O Ga O Zr O O O O O Ga O O Ga O Zr Ga Zr O O Zr O", "tags": "1110100111100111100000000110110111001101000010001111101001101001000010112221222212112121221121211111221121111122211211221122122112221211122212211111111111111111111111", "positions_angstrom": [[8.01, 8.464, 13.689], [10.364, 10.275, 11.352], [6.02, 6.214, 9.193], [5.727, 4.44, 7.504], [1.204, 7.639, 11.888], [9.86, 3.636, 6.104], [4.069, 10.345, 7.843], [7.273, 8.024, 10.645], [1.663, 3.312, 13.381], [6.89, 3.907, 9.887], [0.953, 9.248, 11.999], [3.89, 1.062, 5.5], [5.192, 7.603, 6.288], [6.079, 1.517, 11.024], [0.875, 4.98, 10.29], [3.254, 5.717, 9.254], [1.687, 6.108, 9.435], [2.062, 2.992, 5.853], [9.553, 6.292, 6.262], [6.739, 4.906, 8.662], [4.602, 10.347, 6.298], [10.162, 10.208, 6.73], [0.714, 2.523, 8.04], [4.682, 3.587, 5.416], [3.867, 2.398, 7.759], [6.183, 0.118, 11.768], [2.376, 2.974, 11.964], [0.279, 1.008, 5.933], [9.047, 2.489, 9.387], [8.354, 8.568, 9.574], [3.622, 2.554, 6.139], [4.125, 8.502, 15.257], [3.271, 0.549, 12.471], [5.905, 7.606, 11.472], [6.201, 0.14, 6.465], [4.479, 6.776, 9.132], [4.971, 7.279, 15.831], [0.41, 1.056, 10.502], [4.22, 1.172, 8.785], [3.148, 1.282, 9.98], [7.399, 4.626, 5.528], [4.439, 8.884, 5.59], [8.222, 4.952, 7.975], [5.248, 6.187, 5.494], [5.714, 1.302, 9.437], [1.017, 6.368, 7.97], [5.783, 4.693, 5.912], [9.318, 7.638, 8.598], [10.34, 6.712, 11.968], [10.451, 5.121, 11.634], [2.263, 7.134, 13.002], [3.375, 1.804, 11.508], [9.57, 0.294, 12.672], [8.778, 4.847, 6.429], [4.607, 7.71, 10.444], [7.301, 9.563, 6.968], [8.658, 9.953, 6.189], [0.554, 4.434, 12.968], [5.361, 8.491, 12.723], [10.303, 7.266, 7.354], [4.88, 2.439, 11.614], [10.142, 0.188, 8.284], [4.367, 7.405, 7.659], [8.214, 3.266, 10.528], [7.586, 9.566, 8.57], [0.325, 8.695, 6.7], [10.347, 1.604, 9.052], [0.586, 2.57, 6.425], [9.048, 4.378, 11.334], [6.732, 8.081, 6.565], [9.335, 9.421, 10.505], [1.687, 7.458, 10.338], [8.401, 9.195, 21.283], [4.902, 6.473, 21.482], [1.402, 7.947, 22.868], [3.245, 7.728, 19.448], [3.144, 1.551, 23.292], [10.148, 0.11, 21.762], [4.895, 3.943, 21.285], [10.148, 5.359, 21.768], [8.575, 5.804, 14.717], [4.904, 7.946, 22.872], [2.368, 9.562, 17.369], [5.806, 0.168, 14.543], [6.65, 0.109, 21.769], [5.122, -0.001, 17.597], [6.648, 1.548, 23.297], [6.588, 2.702, 16.274], [10.152, 9.242, 23.235], [1.4, 6.472, 21.48], [2.141, 9.935, 14.53], [8.231, 3.927, 19.261], [1.398, 1.223, 21.476], [8.326, 0.625, 14.905], [8.396, 2.695, 22.873], [1.557, 9.046, 19.188], [3.227, 10.345, 19.591], [-0.05, 8.533, 15.02], [8.123, 4.016, 15.706], [2.051, 6.839, 16.028], [1.396, 2.694, 22.869], [6.655, 9.242, 23.245], [4.343, 5.928, 15.095], [8.557, 4.833, 17.452], [3.151, 6.802, 23.292], [3.879, 2.029, 16.043], [9.989, 2.771, 19.171], [5.074, 3.852, 19.195], [0.248, 0.232, 14.457], [2.872, 6.292, 18.043], [10.148, 1.548, 23.293], [3.15, 5.359, 21.767], [8.401, 6.473, 21.481], [3.283, 1.03, 17.641], [1.521, 3.467, 19.176], [8.398, 1.226, 21.479], [8.424, 9.225, 18.488], [3.509, 2.517, 19.046], [3.154, 9.245, 23.243], [10.153, 6.8, 23.296], [6.655, 2.709, 19.063], [6.763, 0.618, 16.329], [4.907, 9.193, 21.287], [4.9, 1.222, 21.483], [6.7, 9.086, 19.392], [8.403, 7.946, 22.869], [6.649, 5.358, 21.77], [9.929, 5.289, 19.716], [7.566, 9.175, 16.602], [3.149, 0.109, 21.766], [6.639, 3.991, 23.246], [1.406, 9.194, 21.282], [9.136, 7.484, 17.547], [4.896, 2.697, 22.871], [4.476, 4.614, 17.368], [10.224, 9.964, 19.315], [4.791, 8.982, 18.973], [8.39, 3.945, 21.288], [6.653, 6.799, 23.297], [1.396, 3.944, 21.286], [8.637, 7.789, 15.48], [10.141, 3.991, 23.242], [3.145, 3.994, 23.243], [3.116, 5.022, 19.625], [7.537, 2.146, 11.474], [6.507, 7.082, 15.388], [1.718, 8.671, 15.819], [2.714, 4.162, 14.347], [4.738, 3.762, 15.578], [1.257, 4.835, 17.76], [6.613, 5.199, 19.678], [0.172, 0.118, 16.39], [6.407, 4.307, 14.436], [4.714, 7.368, 17.454], [2.598, 6.056, 14.433], [8.179, 0.686, 17.915], [1.039, 2.013, 14.052], [6.837, 6.006, 13.834], [9.59, 2.792, 15.944], [4.187, 9.786, 13.689], [10.196, 6.035, 18.077], [9.969, 1.575, 17.454], [1.074, 7.29, 18.426], [1.451, 1.848, 17.928], [7.529, 10.265, 13.271], [6.273, 6.179, 12.153]]}, "run_times": ["melt and quench of 2 cells with the learned potential PET-MAD, 64 runs (166 atoms): 2,154 to 4,766 s each on 4 vCPUs (AMD EPYC, Intel Xeon).", "r²SCAN relaxation, 128 runs (166 atoms): 99 to 749 s each on 16 vCPUs (AMD EPYC, Intel Xeon).", "HSE06 single point, 4 runs (166 atoms): 464 to 892 s each on 16 vCPUs (AMD EPYC, Intel Xeon)."]}